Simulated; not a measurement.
{"formula": "La4Zn3Ge", "space_group": "P4/mmm", "property": "relaxed structure and formation energy", "method": {"name": "r²SCAN", "program": "dft", "known_error": "On alloys and other crystals with few anions or none in our tests, it missed measured formation enthalpies by 0.05 eV per atom and volumes by 1.5% on average. Its competing phases and elements may have used any of our builds. Put on one zero, their energies agreed within 0.13 meV per atom in nine of ten, but about one magnetic run in fifty ended in another state."}, "notes": ["A learned potential took the relaxation's first steps, and DFT finished it. No distortion of lower symmetry was looked for, except any that an order of spins or orbitals brings, so the crystal may be unstable against one.", "The hull is built from a list of measured and predicted phases of these elements, in the same method. Most of those were relaxed by a learned potential and then loosely by DFT, which in a few left the potential's cell as it was.", "The states at the Fermi level are averaged over about 0.1 eV.", "A label such as La1 counts that element's sites, in the structure's order.", "The formation energy is relative to double hcp La, hcp Zn and diamond Ge.", "Our list of phases has no other structure of this formula, so none was compared."], "structure": {"cell": {"a": 3.841, "c": 14.441}, "sites": [["La", "2g", 0, 0, 0.1251], ["La", "2g", 0, 0, 0.3883], ["Zn", "1c", 0.5, 0.5, 0], ["Zn", "2h", 0.5, 0.5, 0.2485], ["Ge", "1d", 0.5, 0.5, 0.5]], "relaxed_in": "r²SCAN", "before_relaxation": {"source": "a calculated one from the Alexandria database", "space_group": "P4/mmm", "cell": {"a": 3.738, "c": 15.189}, "sites": [["La", "2g", 0, 0, 0.1246], ["La", "2g", 0, 0, 0.3753], ["Zn", "1c", 0.5, 0.5, 0], ["Zn", "2h", 0.5, 0.5, 0.244], ["Ge", "1d", 0.5, 0.5, 0.5]]}}, "values": {"formation_energy_eV_per_atom": -0.436, "energy_above_hull_meV_per_atom": 90, "cohesive_energy_eV_per_atom": 3.44, "band_gap_eV": 0.0, "states_at_fermi_level_per_eV_per_atom": 0.96, "unenhanced_sommerfeld_coefficient_mJ_per_K2_per_mol_of_atoms": 2.27, "density_g_per_cm3": 6.42, "volume_Å3_per_atom": 26.64, "magnetic_order": "none", "dimensions_of_bonding": 3, "is_polar": false, "nearest_neighbours_Å": {"La–Ge": 3.16, "La–Zn": 3.25}, "neighbours": {"La1": "8 Zn (4 at 3.25 and 4 at 3.26 Å) and 6 La (1 at 3.61, 1 at 3.80 and 4 at 3.84 Å)", "La2": "4 Ge at 3.16 Å, 6 La (1 at 3.23, 1 at 3.80 and 4 at 3.84 Å) and 4 Zn at 3.38 Å", "Zn1": "8 La at 3.26 Å", "Zn2": "8 La (4 at 3.25 and 4 at 3.38 Å)", "Ge": "8 La at 3.16 Å"}, "shortest_distances_of_other_pairs_Å": {"Zn–Zn": 3.59, "Zn–Ge": 3.63, "Ge–Ge": 3.84}, "lowest_mixture_of_other_formulas": [{"formula": "LaZn", "space_group": "Pm-3m", "share_of_atoms": 0.583, "formation_energy_eV_per_atom": -0.329, "structure_is_from": "the Materials Project"}, {"formula": "La4Ge3", "space_group": "I-43d", "share_of_atoms": 0.292, "formation_energy_eV_per_atom": -0.974, "structure_is_by_analogy": true}, {"formula": "LaZn2", "space_group": "Imma", "share_of_atoms": 0.125, "formation_energy_eV_per_atom": -0.4, "structure_is_from": "the Materials Project"}], "energy_above_that_mixture_meV_per_atom": 90}, "notes_on_the_results": {"notes": ["No lower state came from starting with parallel or opposed spins. The first, coarse run had moments, which died in the relaxation."]}, "run_times": {"relaxation_and_ground_state": ["The learned potential PET-MAD, first guess at the structure, which DFT may not use (8 atoms): 12 s on 4 vCPUs (AMD EPYC).", "r²SCAN single point, 17 runs: from 11 s (8 atoms, 196 k-points, light settings) to 51 s (16 atoms, 98 k-points, spin-polarised, light settings) on 4 vCPUs (Intel Xeon), summing to 9.0 min.", "r²SCAN single point (16 atoms, 128 k-points, spin-polarised, light settings): 12 s on 16 vCPUs (AMD EPYC).", "r²SCAN relaxation, 2 runs (8 atoms, 196 k-points, spin-polarised, 6 steps): 16 to 19 s each on 16 vCPUs.", "r²SCAN single point with band energies (8 atoms, 196 k-points, bands at 123 k-points): 6 s on 16 vCPUs (AMD EPYC).", "Together these used 51 vCPU-minutes."]}}